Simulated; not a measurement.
{"formula": "K5EuMo4O16", "space_group": "P2/m", "property": "effective masses", "method": {"name": "r²SCAN without spin–orbit coupling or phonons, as the bare bands' conductivity masses, averaged over each edge's carriers at 300 K", "program": "The DFT code and BoltzTraP2 26.3.1"}, "notes": ["A carrier's mass is the harmonic mean over directions.", "The distance to the next band is the least at one k-point, among the states within 0.1 eV of the edge.", "A density-of-states mass is that of one band with both spins which would hold as many carriers.", "Spin–orbit coupling on its heavy atoms can change the masses markedly.", "The moments are held in their order, which a real crystal may have lost at 300 K. Another order, even of nearly the same energy, can halve or double a heavy mass.", "Values are capped at 50 mₑ. A heavier mass is only rough, and the interpolation's noise can make it far too light.", "Coordinates of k are in the reciprocal axes of the conventional cell.", "The remaining notes are on the crystal's structure and ground state.", "r²SCAN puts Eu's filled 4f levels too high, which narrows the gap of a compound of divalent Eu or closes it, and its volume can be 5% too small. It also binds trivalent Eu too weakly, by about 0.6 eV for each Eu atom beyond its usual error, in our test against measurement.", "Beside the open 4f shell of trivalent Ce, Eu or Yb, the gap in r²SCAN usually opens at the 4f levels, and was 4 to 8 times too narrow in our tests on five oxides.", "r²SCAN can choose the wrong magnetic order, or give one to a crystal that really has none."], "caution": "Some of these results are doubtful; see the notes after them.", "structure": {"cell": {"a": 7.779, "b": 6.078, "c": 9.557, "beta": 106.32}, "sites": [["K", "1a", 0, 0, 0], ["K", "2m", 0.418, 0, 0.812], ["K", "2n", 0.1524, 0.5, 0.7094], ["Eu", "1h", 0.5, 0.5, 0.5], ["Mo", "2m", 0.1911, 0, 0.4081], ["Mo", "2n", 0.2855, 0.5, 0.0952], ["O", "2m", 0.0435, 0, 0.6594], ["O", "2m", 0.2766, 0, 0.2595], ["O", "2n", 0.0964, 0.5, 0.1598], ["O", "2n", 0.4809, 0.5, 0.2543], ["O", "4o", 0.2789, 0.244, 0.5101], ["O", "4o", 0.2878, 0.2677, 0.9863]], "relaxed_in": "r²SCAN", "starting_structure": "a guess, made by putting other elements into another crystal's structure, and relaxing or resizing it with learned potentials"}, "values": {"electron_mass_mₑ": "over 50", "electron_masses_by_direction_mₑ": {"along b": "over 50", "at 6° from [101]": "over 50", "at 6° from [10−1]": "over 50"}, "electron_density_of_states_mass_mₑ": 13, "effective_density_of_conduction_states_at_300_K_per_cm3": 1.1e+21, "conduction_bottom_at": "zone-boundary point k = (0, 0, 0.5)", "distance_to_the_next_conduction_band_of_its_spin_eV": 3.43, "distance_to_the_conduction_bottom_of_the_other_spin_eV": 3.49, "hole_mass_mₑ": 9.9, "hole_masses_by_direction_mₑ": {"at 14° from [101]": 4.8, "along [10−1]": 11, "along b": "over 50"}, "hole_density_of_states_mass_mₑ": 6.1, "effective_density_of_valence_states_at_300_K_per_cm3": 3.8e+20, "valence_top_at": "zone-boundary point k = (0.5, 0.5, −0.5)", "distance_to_the_next_valence_band_of_its_spin_eV": 0.03, "distance_to_the_valence_top_of_the_other_spin_eV": 0.14}, "ground_state": {"method": "r²SCAN", "program": "dft", "energy_above_hull_meV_per_atom": 0, "magnetic_order": "ferromagnetic", "kind_of_order_is_decided_in_this_method": false}, "notes_on_the_results": {"notes": ["Electrons, whose edge lies at the zone-boundary point k = (0, 0, 0.5): 150 mₑ along b, 190 at 6° from [101] and 570 at 6° from [10−1], with a harmonic mean of 220. Their density-of-states mass, that of one band with both spins which would hold as many carriers as all their valleys do, is 12.6 mₑ. At the edge's own wavevector, the next band of its spin lies 3.45 eV higher. Among the states within 0.1 eV of the edge, that vertical distance falls to about 3.43 eV. The other spin's edge lies about 3.49 eV higher.", "Holes, whose edge lies at the zone-boundary point k = (0.5, 0.5, −0.5): 4.79 mₑ at 14° from [101], 11.1 along [10−1] and 280 along b, with a harmonic mean of 9.92. Their density-of-states mass, that of one band with both spins which would hold as many carriers as all their valleys do, is 6.07 mₑ. At the edge's own wavevector, the next band of its spin lies 0.11 eV lower. Among the states within 0.1 eV of the edge, that vertical distance falls to about 0.03 eV. The other spin's edge lies about 0.14 eV lower.", "HSE06 puts the conduction bottom at zone-boundary point k = (0.5, 0, −0.5), so the electrons' masses may differ from these.", "HSE06 puts the valence top at zone-boundary point k = (0.5, 0, −0.5), so the holes' masses may differ from these.", "The gap of these bands, 0.74 eV, is well under HSE06's, 3.16, so their edges may be other states than the real ones, or have other shapes.", "The remaining notes are on the crystal's structure and ground state.", "Its Eu has a moment of about 6 μB, which marks it as trivalent, or nearly so. The real trivalent ion has no moment in its ground state, since its orbital moment, which is left out here, cancels its spin. r²SCAN also puts its one empty majority-spin 4f level at or just above the Fermi level, which closes any real gap or makes it far too narrow.", "The magnetic order is undecided, since the lowest states are too close to rank with confidence."], "on_the_method": {"known_error": "We have no test on magnets or on bands as narrow as its electrons' and holes', whose masses depend strongly on the functional, and whose real carriers often hop as small polarons."}}, "run_times": {"this_property": ["r²SCAN single point with band energies, 4 runs (26 atoms, 96 k-points, spin-polarised): from 30 s (bands at 39 k-points) to 3.4 min (bands at 320 k-points) on 16 vCPUs, summing to 7.0 min.", "BoltzTraP2, band interpolation and Boltzmann transport (26 atoms, 16 bands, 221 irreducible k-points): 6 s on 4 vCPUs (AMD EPYC).", "Together these used 1.9 vCPU-hours."]}}